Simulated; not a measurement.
{"formula": "K3Ge2Nb3O13", "space_group": "P-62m", "property": "effective masses", "method": {"name": "r²SCAN without spin–orbit coupling or phonons, as the bare bands' conductivity masses, averaged over each edge's carriers at 300 K", "program": "The DFT code and BoltzTraP2 26.3.1", "known_error": "We have no test on bands as narrow as its holes', whose masses depend strongly on the functional, and whose real carriers often hop as small polarons, while in our tests the electrons' masses of 12 semiconductors were 8% off HSE06's."}, "notes": ["A carrier's mass is the harmonic mean over directions.", "The distance to the next band is the least at one k-point, among the states within 0.1 eV of the edge.", "Values are capped at 50 mₑ. A heavier mass is only rough, and the interpolation's noise can make it far too light.", "The remaining notes are on the crystal's structure and ground state.", "In a wide-gap oxide of Ti, V, Nb, Ta, Mo or W, the gap in r²SCAN is typically 0 to 15% below the measured edge of absorption, by our tests."], "values": {"electron_mass_mₑ": 1.4, "electron_masses_by_direction_mₑ": {"in the ab plane": "over 50", "along c": 0.48}, "electron_density_of_states_mass_mₑ": 5.1, "effective_density_of_conduction_states_at_300_K_per_cm3": 2.8e+20, "conduction_bottom_at": "Γ", "distance_to_the_next_conduction_band_eV": 0.14, "hole_mass_mₑ": 8.8, "hole_masses_by_direction_mₑ": {"in the ab plane": 20, "along c": 4.2}, "hole_density_of_states_mass_mₑ": 15, "effective_density_of_valence_states_at_300_K_per_cm3": 1.4e+21, "valence_top_at": "Γ", "distance_to_the_next_valence_band_eV": 0.0}, "structure": {"cell": {"a": 9.283, "c": 7.752}, "sites": [["K", "3f", 0.3975, 0, 0], ["K", "3g", 0.3924, 0, 0.5], ["Ge", "4h", "1/3", "2/3", 0.2262], ["Nb", "6i", 0.7686, 0, 0.2501], ["O", "2c", "1/3", "2/3", 0], ["O", "3f", 0.7202, 0, 0], ["O", "3g", 0.7945, 0, 0.5], ["O", "6i", 0.1732, 0, 0.2199], ["O", "12l", 0.1771, 0.7033, 0.2914]], "relaxed_in": "r²SCAN", "starting_structure": "a calculated one from the Materials Project"}, "ground_state": {"method": "r²SCAN", "program": "dft", "energy_above_hull_meV_per_atom": 28, "magnetic_order": "none"}, "notes_on_the_results": {"notes": ["Electrons, whose edge lies at Γ: 98 mₑ in the ab plane and 0.48 along c, with a harmonic mean of 1.42. Their density-of-states mass, with all bands and valleys, is 5.05 mₑ. At the edge's own wavevector, the next band lies 0.18 eV higher. Among the states within 0.1 eV of the edge, that vertical distance falls to about 0.14 eV.", "Two bands meet at the valence top, to within 5 meV."]}, "run_times": {"this_property": ["r²SCAN single point with band energies, 5 runs (42 atoms, 3×3×3 k-mesh): from 19 s (bands at 20 k-points) to 4.5 min (bands at 320 k-points) on 16 vCPUs (AMD EPYC), summing to 12 min.", "r²SCAN single point with band energies (42 atoms, 3×3×3 k-mesh, bands at 1 k-point): 30 s on 4 vCPUs (AMD EPYC).", "BoltzTraP2, band interpolation and Boltzmann transport (42 atoms, 11 bands, 330 irreducible k-points): 5 s on 4 vCPUs (Intel Xeon).", "Together these used 3.1 vCPU-hours."]}}